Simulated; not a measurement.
{"material": "amorphous Al₇₉B₂₁ oxide", "nominal_atomic_percent": {"Al": 31.6, "B": 8.4, "O": 60.0}, "how_its_cells_were_made": "The learned potential PET-MAD-S 1.6 cooled 6 melts of about 100 atoms (starting temperature 3400 to 4000 K) at 93 to 110 K/ps, with its pressure corrected to DFT's, to 45% of their starting temperature, and then to 300 K in a few ps. VASP, in r²SCAN+rVV10 without spin, then relaxed each glass's atoms and volume at 0 K. Springs kept the hot anions from pairing. So fast a quench leaves more disorder than a real glass has, and the composition may really crystallise or unmix.", "cell": "Number 2 of 6. One cell's values scatter about the glass's.", "atoms_in_the_cell": {"Al": 31, "B": 9, "O": 60}, "structure": {"method": "A learned potential's quench, last relaxed in r²SCAN+rVV10 by our DFT code.", "cubic_cell_side_angstrom": 10.164, "positions_angstrom": {"Al": [[7.0, 2.01, 3.79], [9.61, 3.68, 6.15], [0.09, 6.69, 4.74], [4.66, 9.46, 6.44], [5.37, 6.67, 3.02], [5.42, 8.17, 0.42], [7.65, 0.36, 9.61], [4.04, 2.12, 2.92], [6.64, 5.45, 0.85], [0.26, 2.17, 8.28], [2.37, 0.3, 7.75], [6.77, 3.86, 6.32], [7.83, 5.7, 4.2], [3.97, 7.28, 7.89], [8.49, 7.99, 0.84], [5.25, 9.39, 3.36], [5.8, 1.16, 1.17], [0.77, 5.64, 1.81], [7.85, 8.79, 4.17], [9.71, 3.65, 3.43], [8.71, 0.49, 2.46], [5.2, 1.79, 8.27], [2.08, 2.61, 5.56], [0.31, 2.48, 0.75], [1.87, 5.01, 6.79], [6.39, 6.67, 6.73], [7.78, 3.49, 9.07], [3.61, 5.68, 0.26], [3.24, 2.85, 9.79], [7.6, 1.06, 6.78], [1.18, 6.65, 9.04]], "B": [[1.49, 0.96, 2.52], [5.17, 4.55, 8.46], [7.87, 8.86, 7.09], [2.89, 0.47, 4.82], [0.62, 9.37, 4.14], [3.71, 4.83, 4.49], [0.1, 9.38, 9.1], [9.29, 5.56, 10.01], [2.98, 4.48, 2.38]], "O": [[9.92, 5.66, 3.32], [6.2, 4.4, 9.51], [8.63, 2.21, 3.15], [3.82, 4.44, 9.05], [1.02, 8.16, 4.57], [7.72, 7.57, 7.39], [9.25, 2.46, 9.59], [8.34, 8.83, 2.31], [5.26, 5.84, 7.82], [6.97, 7.21, 0.34], [2.4, 6.35, 7.75], [0.29, 0.94, 1.79], [7.62, 1.09, 1.07], [2.06, 0.72, 6.01], [6.9, 0.23, 3.6], [6.97, 5.72, 2.69], [0.39, 5.5, 6.02], [1.22, 3.33, 7.13], [8.57, 7.22, 4.75], [5.12, 7.84, 6.61], [4.87, 8.16, 2.09], [0.65, 3.06, 4.67], [4.83, 2.04, 10.11], [9.29, 1.94, 6.85], [6.6, 5.43, 5.53], [2.4, 1.84, 2.14], [0.68, 8.24, 8.75], [4.57, 0.5, 2.31], [5.4, 3.48, 7.46], [4.32, 5.98, 4.34], [4.17, 7.33, 9.64], [6.04, 9.77, 10.12], [3.36, 1.68, 8.2], [4.95, 5.74, 1.41], [0.73, 0.37, 8.54], [8.54, 4.16, 4.75], [8.08, 9.88, 8.0], [6.18, 8.0, 4.1], [2.23, 5.51, 2.78], [6.89, 2.28, 5.54], [5.64, 0.57, 7.04], [1.71, 0.1, 3.65], [8.16, 4.12, 7.4], [10.08, 5.42, 8.94], [3.95, 9.67, 4.8], [5.8, 2.54, 2.63], [9.61, 6.6, 0.78], [7.74, 9.51, 5.87], [9.55, 9.87, 4.04], [8.28, 4.75, 0.21], [3.02, 4.32, 5.6], [1.9, 6.2, 0.4], [3.36, 1.78, 4.55], [1.51, 2.57, 9.66], [3.33, 9.06, 7.62], [3.73, 3.9, 3.39], [9.21, 9.4, 10.04], [3.1, 4.01, 1.12], [7.04, 1.85, 8.61], [0.24, 3.87, 1.77]]}}, "density": {"method": "The volume that VASP's r²SCAN+rVV10 gave after the learned potential's quench.", "known_error": "It was 4% from the measured density (root mean square) in 45 oxide glasses and dense films.", "g_per_cm3": 2.99}, "thermal_conductivity": {"method": "Calculated by the harmonic theory of Allen and Feldman, in r²SCAN+rVV10 without spin, by our plane-wave PAW DFT code. That relaxed the cell's atoms again at its volume, to 0.003 eV/Å, and found its force constants by perturbation theory, at 500 eV and Γ. They were interpolated to 4×4×4 wavevectors, with the long-ranged forces of the Born charges. A mode's diffusivity sums its couplings to the others by the heat flux, and we gave that sum's delta function a Gaussian's standard deviation of 1.6 meV, which is four spacings of the lower half of the modes. The modes have Bose–Einstein statistics, and the structure is frozen at every temperature. Anharmonicity, the long free paths of sound waves, any electrons' heat and a film's interfaces are left out.", "known_error": "It usually reads low, and it failed its check on films. For about 55 bulk oxide glasses at room temperature, it gave a median 0.8 of the measured value, and 0.65 to 1.1 for eight in ten. About a quarter of those were measured as diffusivities, which we multiplied by our own heat capacities. For 19 oxide and nitride films the median was 0.8 too, but that range was 0.5 to 1.6, and it predicted the changes between one laboratory's films no better than assuming none. In–Zn and In–Ga–Zn oxides read 0.45 to 0.75, and no oxide of Hf or Zr could be checked. Other temperatures are nearly unchecked, and the cold values can be much lower still, as Si₃N₄'s was at 100 K.", "cautions": ["Some of these results are doubtful; see the notes after them."], "at_300_k_w_per_m_k": 1.33, "along_x_y_and_z_at_300_k_w_per_m_k": [1.33, 1.36, 1.3], "by_temperature_w_per_m_k": {"100 K": 0.487, "150 K": 0.787, "200 K": 1.02, "250 K": 1.2, "300 K": 1.33, "400 K": 1.51, "500 K": 1.61, "600 K": 1.67}, "notes_on_the_results": {"cautions": ["In this cell, halving or doubling the Gaussian changes the value at 100 K by 10%."]}}, "dielectric_response": {"method": "Perturbation theory in r²SCAN+rVV10 by our DFT code, on a shifted 2×2×2 mesh, with the ions' part from the harmonic modes at Γ. One soft mode can dominate that part in a cell.", "known_error": "These weren't themselves checked against measurements. In 356 oxide cells both constants were a median 2% above those of a method in VASP, whose static constant erred by about 25% against measured oxides. That one was 1.6 to 1.8 times too high for five of nine films with much La or Zr, and only 0.4 to 0.6 of the four highest measured constants, those of Nb₂O₅, SrTa₂O₆, LaLuO₃ and a bismuth borate.", "electronic_dielectric_constant": 2.72, "static_dielectric_constant": 7.13, "mean_born_charges_e": {"Al": 2.8, "B": 2.2, "O": -1.77}}, "run_times": ["r²SCAN+rVV10 relaxation, perturbation theory with a field and Allen–Feldman sums in our DFT code (100 atoms): 338 s on 16 vCPUs (AMD EPYC)."]}